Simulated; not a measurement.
{"formula": "C3H4N3ORbS3", "space_group": "P-1", "property": "band gap under pressure", "method": {"name": "r²SCAN+rVV10, from cells of slightly less and more volume with the shape and atoms relaxed, at 0 K", "program": "dft", "known_error": "In our tests of r²SCAN on nine mostly stiff crystals without moments, the gap's dE/d ln V was on average 1.0 eV from the measured one and its dE/dP 7 meV per GPa, though a soft crystal's error per GPa can be many times that."}, "notes": ["The remaining notes are on the crystal's structure and ground state.", "The gap in r²SCAN+rVV10 is typically 20 to 30% too narrow, by our tests."], "values": {"gap_slope_with_pressure_meV_per_GPa": -97.8, "gap_slope_with_log_volume_eV": 1.64, "least_direct_gap_slope_with_log_volume_eV": 1.64, "hydrostatic_bulk_modulus_GPa": 16.8}, "structure": {"cell": {"a": 7.169, "b": 10.489, "c": 11.592, "alpha": 76.45, "beta": 81.18, "gamma": 89.8}, "sites": [["Rb", "2i", 0.2042, 0.3758, 0.4188], ["Rb", "2i", 0.2426, 0.5739, 0.0521], ["C", "2i", 0.0825, 0.2368, 0.0999], ["C", "2i", 0.1889, 0.0326, 0.0598], ["C", "2i", 0.2258, 0.0204, 0.5231], ["C", "2i", 0.2698, 0.2394, 0.9187], ["C", "2i", 0.3253, 0.8141, 0.4823], ["C", "2i", 0.4055, 0.0209, 0.34], ["O", "2i", 0.0252, 0.604, 0.303], ["O", "2i", 0.4788, 0.4, 0.1836], ["N", "2i", 0.0874, 0.1027, 0.1301], ["N", "2i", 0.1719, 0.305, 0.9931], ["N", "2i", 0.2394, 0.886, 0.5562], ["N", "2i", 0.2787, 0.1053, 0.9533], ["N", "2i", 0.3127, 0.0873, 0.4153], ["N", "2i", 0.4057, 0.8854, 0.3732], ["H", "2i", 0.017, 0.051, 0.2127], ["H", "2i", 0.0628, 0.6951, 0.2923], ["H", "2i", 0.0994, 0.3911, 0.7215], ["H", "2i", 0.1756, 0.8357, 0.6405], ["H", "2i", 0.3538, 0.0553, 0.8955], ["H", "2i", 0.426, 0.5584, 0.7851], ["H", "2i", 0.4767, 0.8349, 0.3146], ["H", "2i", 0.5002, 0.3053, 0.2035], ["S", "2i", 0.0408, 0.6866, 0.8011], ["S", "2i", 0.1032, 0.0946, 0.6236], ["S", "2i", 0.2041, 0.8705, 0.102], ["S", "2i", 0.3309, 0.6501, 0.5237], ["S", "2i", 0.3858, 0.3167, 0.7818], ["S", "2i", 0.4714, 0.9046, 0.7948]], "relaxed_in": "r²SCAN+rVV10", "starting_structure": "a measured one from the Crystallography Open Database"}, "ground_state": {"method": "r²SCAN+rVV10", "program": "dft", "energy_above_hull_meV_per_atom": 77, "band_gap_eV": 2.46, "magnetic_order": "none"}, "notes_on_the_results": {"notes": ["With 2% less and more volume (steps of 0.02 in ln V), and the shape and atoms relaxed, the pressure changes by +0.36 and −0.31 GPa, which is a bulk modulus of 16.8 GPa. Each 1% of volume changes a by 0.57%, b by 0.12% and c by 0.31%, and the angles too.", "The r²SCAN+rVV10 gap changes by −33 meV when squeezed and by +33 meV when stretched, so dE/d ln V is 1.64 eV and dE/dP is −97.8 meV per GPa.", "The gap stays direct, so the least direct gap has nearly the same slope."]}, "run_times": {"this_property": ["r²SCAN+rVV10 relaxation in a fixed cell, 11 runs (60 atoms, 54 k-points): from 45 s (3 steps) to 4.3 min (8 steps) on 16 vCPUs, summing to 20 min.", "r²SCAN+rVV10 single point with band energies, 3 runs (60 atoms, 12 k-points, bands at 28 k-points): 23 to 24 s each on 16 vCPUs (AMD EPYC), summing to 70 s.", "Together these used 5.6 vCPU-hours."]}}